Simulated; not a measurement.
{"material": "amorphous AlScO₃ on GaAs", "family": "amorphous insulators on silicon, germanium and other cubic channels", "design": {"channel": "GaAs", "host": "Al", "guest": "Sc", "share": 0.5, "nitrogen": 0}, "what": "one periodic stack of amorphous AlScO₃ and GaAs(001), with two interfaces", "formula": "Al29Ga48Sc29As40O99", "method": "A stack is periodic, with two abrupt interfaces on GaAs(001), and has no native oxide, interlayer, hydrogen or fixed charge. Both of the channel's faces end in Ga. The insulator has just enough extra anions to take the electrons of the faces' cut bonds. The insulator was melted and quenched between the faces by the learned potential PET-MAD, with every mass set to 25 u, under restraints that keep the channel whole, its back bonds free of anions, the anions apart and the film unpolarised. Then r²SCAN relaxed it for up to about eight steps at one k-point, with the channel's inner planes held, and lined up the two sides by the potentials at their atoms. The insulator's edges are medians over 6 cells of the glass alone, which PET-MAD quenched and r²SCAN relaxed. They are from PBE0 with 1/ε∞ of exact exchange, in one snapshot of PET-MAD's zero-point and 300 K vibrations. The channel's edges are HSE06's at r²SCAN's lattice, with the valence edge raised as spin–orbit coupling raises r²SCAN's. The code is our DFT code, but for the channel's lattice and spin–orbit shift and the glass's ε∞, which are VASP's.", "check_against_measurements": {"summary": "This method failed its check, against internal photoemission from one group on 12 channels and photoemission from seven groups on silicon. Between channels, a change in the insulator's conduction edge over the channel's valence edge was 0.68 eV off (root mean square), where 0.5 was allowed and predicting no change gives 0.70. A change of insulator was 0.69 eV off for electrons, against 0.64, and 0.87 for holes, against 0.92. Without silica, both were about twice as far off as predicting no change. Against internal photoemission, the conduction edges of insulators other than silica lay 0.5 eV too low on silicon, on average, and 0.5 eV too high on germanium. Barriers for holes were 0.7 eV too high on average, and Al₂O₃'s and HfO₂'s on silicon 0.9 to 2.3 eV too high. Nine of the alloy channels weren't compared, SiGe among them. The channel's gap, which the barrier for electrons subtracts, is unchecked, as are the density, the permittivity and the bonds.", "properties": {}}, "caveats": ["The potential feels no long-range field, and it sets where the ions near the interface end up, and so the interface's dipole. Melting eight pairs again in r²SCAN moved their mean barriers by up to 0.7 eV, and the standard errors leave that out.", "A stack has a gap if r²SCAN gives it over 0.3 eV at its one k-point. The others are averaged in, and the mean is unsound if they are the majority.", "By our own rule, a cell is partly crystallised if its cations' strongest Bragg peak is over half a perfect crystal's. Glassy ones have 0.15 to 0.4 of it, and some lie between.", "The hybrid's gaps of these glasses can miss those of real films by about 2 eV either way. Silica's is 9.9 eV against a measured 8.9 (Afanas'ev and Stesmans, 2000)."], "against_photoemission": "This very pair wasn't compared. In the check's Al₂O₃ on GaAs, the insulator's conduction edge over the channel's valence edge is 0.12 eV below one group's measured value, and the barrier for holes is 1.19 eV above what follows from that group's gap of the insulator. In the check's AlLaO₃ on GaAs, the insulator's conduction edge over the channel's valence edge is 0.48 eV above one group's measured value, and the barrier for holes is 0.13 eV below what follows from that group's gap of the insulator. This design may miss by another amount.", "this_stack": {"electron_barrier_ev": 2.038, "hole_barrier_ev": 3.261, "r2scan_gap_at_one_k_point_ev": 1.535}, "mean_of_all_stacks": {"electron_barrier_ev": 2.325, "hole_barrier_ev": 2.975, "percent_with_a_gap": 100.0}, "partly_crystallised": false, "strongest_bragg_peak_of_the_cations": 0.222, "mean_atom_of_the_channel_faces": {"bonds_to_insulator_anions": 1.938, "bonds_to_insulator_cations": 0.0, "bonds_along_the_face": 0.0, "share_with_under_four_bonds": 0.125}, "largest_force_left_ev_angstrom": 0.091, "quench_ps": 14.1, "structure_from_learned_potential": {"lattice_angstrom": [[11.336, 0.0, 0.0], [0.0, 11.336, 0.0], [0.0, 0.0, 31.668]], "sites_fractional": [["Ga", 0.0092, 0.0096, 0.4439], ["Ga", 0.2175, 0.2216, 0.4499], ["Ga", 0.9821, 0.4824, 0.4418], ["Ga", 0.287, 0.7652, 0.4513], ["Ga", 0.4815, 0.9976, 0.4543], ["Ga", 0.7733, 0.2654, 0.4381], ["Ga", 0.4981, 0.446, 0.4731], ["Ga", 0.727, 0.7365, 0.4338], ["As", 0.1288, 0.373, 0.4027], ["As", 0.3715, 0.127, 0.4062], ["As", 0.13, 0.8662, 0.4064], ["As", 0.3896, 0.6159, 0.4091], ["As", 0.6169, 0.3798, 0.4075], ["As", 0.8842, 0.1257, 0.397], ["As", 0.6167, 0.891, 0.403], ["As", 0.8793, 0.6283, 0.3992], ["Ga", 0.0066, 0.2547, 0.3555], ["Ga", 0.2494, 0.9986, 0.36], ["Ga", 0.0067, 0.7548, 0.3571], ["Ga", 0.2581, 0.5079, 0.3605], ["Ga", 0.497, 0.2515, 0.3603], ["Ga", 0.7505, 0.0017, 0.3568], ["Ga", 0.4964, 0.7458, 0.3598], ["Ga", 0.7451, 0.4999, 0.3584], ["As", 0.125, 0.125, 0.3132], ["As", 0.375, 0.375, 0.3132], ["As", 0.125, 0.625, 0.3132], ["As", 0.375, 0.875, 0.3132], ["As", 0.625, 0.125, 0.3132], ["As", 0.875, 0.375, 0.3132], ["As", 0.625, 0.625, 0.3132], ["As", 0.875, 0.875, 0.3132], ["Ga", 0.0, 0.0, 0.2685], ["Ga", 0.25, 0.25, 0.2685], ["Ga", 0.0, 0.5, 0.2685], ["Ga", 0.25, 0.75, 0.2685], ["Ga", 0.5, 0.0, 0.2685], ["Ga", 0.75, 0.25, 0.2685], ["Ga", 0.5, 0.5, 0.2685], ["Ga", 0.75, 0.75, 0.2685], ["As", 0.125, 0.375, 0.2237], ["As", 0.375, 0.125, 0.2237], ["As", 0.125, 0.875, 0.2237], ["As", 0.375, 0.625, 0.2237], ["As", 0.625, 0.375, 0.2237], ["As", 0.875, 0.125, 0.2237], ["As", 0.625, 0.875, 0.2237], ["As", 0.875, 0.625, 0.2237], ["Ga", 0.0, 0.25, 0.179], ["Ga", 0.25, 0.0, 0.179], ["Ga", 0.0, 0.75, 0.179], ["Ga", 0.25, 0.5, 0.179], ["Ga", 0.5, 0.25, 0.179], ["Ga", 0.75, 0.0, 0.179], ["Ga", 0.5, 0.75, 0.179], ["Ga", 0.75, 0.5, 0.179], ["As", 0.125, 0.125, 0.1342], ["As", 0.375, 0.375, 0.1342], ["As", 0.125, 0.625, 0.1342], ["As", 0.375, 0.875, 0.1342], ["As", 0.625, 0.125, 0.1342], ["As", 0.875, 0.375, 0.1342], ["As", 0.625, 0.625, 0.1342], ["As", 0.875, 0.875, 0.1342], ["Ga", 0.9993, 0.0056, 0.0884], ["Ga", 0.2403, 0.2567, 0.0887], ["Ga", 0.9959, 0.5098, 0.088], ["Ga", 0.2464, 0.7524, 0.0896], ["Ga", 0.4988, 0.0046, 0.0863], ["Ga", 0.7436, 0.2551, 0.0893], ["Ga", 0.503, 0.504, 0.0884], ["Ga", 0.7385, 0.7596, 0.0887], ["As", 0.1232, 0.3894, 0.0418], ["As", 0.3593, 0.1292, 0.0431], ["As", 0.1184, 0.8731, 0.0432], ["As", 0.3813, 0.6376, 0.0457], ["As", 0.6237, 0.3792, 0.0401], ["As", 0.8798, 0.1462, 0.0459], ["As", 0.6297, 0.8902, 0.0365], ["As", 0.8664, 0.6428, 0.0455], ["Ga", 0.9788, 0.2904, 0.996], ["Ga", 0.2506, 0.9846, 0.9979], ["Ga", 0.9641, 0.7859, 0.9963], ["Ga", 0.2665, 0.5053, 0.001], ["Ga", 0.4592, 0.2777, 0.0015], ["Ga", 0.7839, 0.0168, 0.9964], ["Ga", 0.4724, 0.7843, 0.9967], ["Ga", 0.77, 0.5014, 0.9992], ["O", 0.9762, 0.4268, 0.729], ["O", 0.2446, 0.3224, 0.7373], ["O", 0.5638, 0.7181, 0.6485], ["O", 0.0167, 0.5197, 0.4973], ["Al", 0.2361, 0.1716, 0.8609], ["Al", 0.8041, 0.4651, 0.8201], ["Sc", 0.0171, 0.0515, 0.9252], ["O", 0.6097, 0.381, 0.9147], ["Al", 0.7347, 0.0219, 0.9008], ["Sc", 0.4124, 0.9431, 0.5425], ["O", 0.2828, 0.8255, 0.5602], ["Sc", 0.3158, 0.9222, 0.9102], ["O", 0.7445, 0.5785, 0.9479], ["O", 0.8028, 0.4818, 0.8749], ["O", 0.4528, 0.2902, 0.8501], ["Al", 0.3677, 0.2516, 0.5384], ["O", 0.4287, 0.5015, 0.7715], ["O", 0.8864, 0.5411, 0.5792], ["Sc", 0.4151, 0.3549, 0.9118], ["O", 0.6433, 0.4714, 0.6237], ["O", 0.0112, 0.1955, 0.953], ["O", 0.231, 0.7871, 0.6453], ["Sc", 0.6916, 0.1776, 0.7834], ["Al", 0.1099, 0.6735, 0.9164], ["O", 0.3288, 0.3685, 0.574], ["Sc", 0.589, 0.3024, 0.6998], ["O", 0.6955, 0.7707, 0.7216], ["Al", 0.8539, 0.1105, 0.5157], ["O", 0.3054, 0.7135, 0.8037], ["O", 0.7861, 0.6774, 0.6452], ["Al", 0.104, 0.6296, 0.52], ["O", 0.8059, 0.0498, 0.7984], ["O", 0.0113, 0.1972, 0.7657], ["O", 0.0983, 0.5193, 0.8977], ["O", 0.4804, 0.7092, 0.9413], ["Sc", 0.3889, 0.3242, 0.7903], ["O", 0.6264, 0.506, 0.7068], ["O", 0.0059, 0.7633, 0.623], ["O", 0.6697, 0.6636, 0.4776], ["O", 0.9127, 0.5654, 0.8064], ["Sc", 0.4871, 0.1135, 0.6256], ["O", 0.1202, 0.0997, 0.4712], ["Sc", 0.5139, 0.7795, 0.7059], ["O", 0.3698, 0.3971, 0.9756], ["Sc", 0.1361, 0.8574, 0.5903], ["O", 0.3263, 0.1327, 0.6526], ["O", 0.0309, 0.7609, 0.5324], ["O", 0.4833, 0.3026, 0.5009], ["O", 0.1529, 0.9997, 0.6277], ["O", 0.1953, 0.3317, 0.6599], ["O", 0.792, 0.7718, 0.8168], ["O", 0.5339, 0.1049, 0.804], ["Al", 0.8168, 0.7955, 0.6864], ["O", 0.6249, 0.162, 0.6619], ["O", 0.7313, 0.1122, 0.9498], ["Al", 0.1681, 0.1965, 0.7593], ["O", 0.2551, 0.1927, 0.8051], ["O", 0.9537, 0.7102, 0.7028], ["Sc", 0.6281, 0.8144, 0.5999], ["Al", 0.9323, 0.7083, 0.8315], ["O", 0.9607, 0.2209, 0.5219], ["O", 0.0992, 0.1021, 0.8677], ["O", 0.5295, 0.0524, 0.5064], ["O", 0.507, 0.2368, 0.5797], ["O", 0.8928, 0.4154, 0.9721], ["O", 0.8255, 0.8277, 0.5709], ["Sc", 0.1157, 0.1657, 0.6418], ["Al", 0.3252, 0.2578, 0.6888], ["O", 0.0385, 0.748, 0.7936], ["O", 0.8994, 0.9716, 0.4896], ["Al", 0.6563, 0.5924, 0.6605], ["O", 0.0063, 0.6701, 0.959], ["O", 0.3549, 0.5192, 0.8936], ["O", 0.349, 0.9283, 0.7839], ["Al", 0.2187, 0.4517, 0.8725], ["Al", 0.4183, 0.8168, 0.8146], ["O", 0.4453, 0.8376, 0.8693], ["O", 0.6752, 0.5437, 0.7989], ["O", 0.492, 0.2137, 0.9485], ["Sc", 0.9037, 0.389, 0.5249], ["O", 0.1046, 0.262, 0.5884], ["Sc", 0.1817, 0.8395, 0.7762], ["Al", 0.0868, 0.7343, 0.6712], ["Al", 0.579, 0.4881, 0.7596], ["Sc", 0.7396, 0.8971, 0.7691], ["O", 0.4315, 0.9349, 0.6973], ["O", 0.2375, 0.6679, 0.4945], ["O", 0.5187, 0.961, 0.5973], ["O", 0.8648, 0.3832, 0.4621], ["O", 0.3826, 0.6719, 0.7038], ["O", 0.1733, 0.5739, 0.5654], ["Al", 0.6743, 0.5197, 0.9035], ["O", 0.238, 0.7575, 0.901], ["O", 0.1587, 0.5834, 0.6645], ["O", 0.4429, 0.3472, 0.6651], ["Sc", 0.1867, 0.4246, 0.6007], ["Al", 0.7341, 0.4991, 0.579], ["Sc", 0.2642, 0.9576, 0.6749], ["O", 0.171, 0.1062, 0.7115], ["O", 0.2466, 0.3056, 0.8898], ["Sc", 0.6212, 0.2, 0.5313], ["Sc", 0.7577, 0.0716, 0.6899], ["O", 0.6639, 0.8903, 0.9083], ["O", 0.2499, 0.4523, 0.8186], ["Al", 0.3419, 0.6499, 0.9227], ["O", 0.1693, 0.5765, 0.7493], ["O", 0.1817, 0.9935, 0.9442], ["Sc", 0.338, 0.6582, 0.5521], ["O", 0.7805, 0.2292, 0.7245], ["Al", 0.6608, 0.6883, 0.8203], ["O", 0.3764, 0.9, 0.9714], ["Al", 0.3063, 0.65, 0.657], ["Sc", 0.131, 0.1538, 0.5363], ["Sc", 0.9969, 0.6119, 0.7538], ["O", 0.1333, 0.8635, 0.7123], ["O", 0.6422, 0.0286, 0.7388], ["O", 0.8793, 0.0308, 0.8813], ["O", 0.3705, 0.5726, 0.6138], ["O", 0.3771, 0.885, 0.4759], ["Sc", 0.9668, 0.0739, 0.8252], ["O", 0.0107, 0.9853, 0.5626], ["Sc", 0.8696, 0.0034, 0.6065], ["Al", 0.9013, 0.3031, 0.7508], ["O", 0.6774, 0.6397, 0.567], ["Al", 0.9326, 0.875, 0.5326], ["O", 0.7732, 0.0903, 0.5628], ["O", 0.2382, 0.2756, 0.5039], ["O", 0.358, 0.0762, 0.8761], ["O", 0.7344, 0.377, 0.5447], ["Al", 0.5887, 0.6638, 0.523], ["O", 0.311, 0.1026, 0.5501], ["O", 0.7598, 0.9166, 0.6475], ["O", 0.938, 0.0959, 0.6591], ["Al", 0.2915, 0.5693, 0.7847], ["O", 0.7414, 0.1753, 0.4848], ["O", 0.9039, 0.9252, 0.9712], ["O", 0.5602, 0.7821, 0.7934], ["O", 0.6199, 0.65, 0.8737], ["Al", 0.4908, 0.1392, 0.8549], ["O", 0.8604, 0.929, 0.7213], ["O", 0.5074, 0.7765, 0.5473], ["Al", 0.5648, 0.7807, 0.9], ["Sc", 0.1417, 0.4451, 0.7069], ["O", 0.2345, 0.6151, 0.9602], ["O", 0.477, 0.5542, 0.5165], ["Sc", 0.0203, 0.0068, 0.7253], ["O", 0.584, 0.3319, 0.7645], ["O", 0.6319, 0.1354, 0.8805], ["Al", 0.881, 0.6912, 0.599], ["Sc", 0.4612, 0.0399, 0.7504], ["O", 0.4306, 0.2024, 0.7283], ["O", 0.8199, 0.3249, 0.7986], ["Sc", 0.4695, 0.4161, 0.6091], ["Al", 0.6339, 0.2251, 0.9277], ["O", 0.0726, 0.9813, 0.7852], ["Sc", 0.9221, 0.5395, 0.9221], ["O", 0.9786, 0.7028, 0.8828]]}, "structure_after_r2scan": {"lattice_angstrom": [[11.336, 0.0, 0.0], [0.0, 11.336, 0.0], [0.0, 0.0, 31.668]], "sites_fractional": [["Ga", 0.0124, 0.9975, 0.4439], ["Ga", 0.219, 0.2125, 0.4505], ["Ga", 0.9812, 0.4729, 0.4427], ["Ga", 0.292, 0.7491, 0.4521], ["Ga", 0.4831, 0.982, 0.455], ["Ga", 0.7762, 0.2516, 0.4394], ["Ga", 0.513, 0.4186, 0.4763], ["Ga", 0.73, 0.7316, 0.4349], ["As", 0.1313, 0.3678, 0.4039], ["As", 0.373, 0.1177, 0.4075], ["As", 0.1334, 0.856, 0.407], ["As", 0.3963, 0.6091, 0.4075], ["As", 0.6193, 0.3681, 0.4089], ["As", 0.888, 0.1175, 0.3974], ["As", 0.6182, 0.8834, 0.4031], ["As", 0.8811, 0.6226, 0.4003], ["Ga", 0.0064, 0.2532, 0.3562], ["Ga", 0.248, 0.9947, 0.3604], ["Ga", 0.0053, 0.7518, 0.3572], ["Ga", 0.2578, 0.5064, 0.3607], ["Ga", 0.494, 0.2461, 0.3606], ["Ga", 0.7497, 0.9995, 0.357], ["Ga", 0.4948, 0.7442, 0.3591], ["Ga", 0.7441, 0.4977, 0.3592], ["As", 0.125, 0.125, 0.3132], ["As", 0.375, 0.375, 0.3132], ["As", 0.125, 0.625, 0.3132], ["As", 0.375, 0.875, 0.3132], ["As", 0.625, 0.125, 0.3132], ["As", 0.875, 0.375, 0.3132], ["As", 0.625, 0.625, 0.3132], ["As", 0.875, 0.875, 0.3132], ["Ga", 0.0, 0.0, 0.2685], ["Ga", 0.25, 0.25, 0.2685], ["Ga", 0.0, 0.5, 0.2685], ["Ga", 0.25, 0.75, 0.2685], ["Ga", 0.5, 0.0, 0.2685], ["Ga", 0.75, 0.25, 0.2685], ["Ga", 0.5, 0.5, 0.2685], ["Ga", 0.75, 0.75, 0.2685], ["As", 0.125, 0.375, 0.2237], ["As", 0.375, 0.125, 0.2237], ["As", 0.125, 0.875, 0.2237], ["As", 0.375, 0.625, 0.2237], ["As", 0.625, 0.375, 0.2237], ["As", 0.875, 0.125, 0.2237], ["As", 0.625, 0.875, 0.2237], ["As", 0.875, 0.625, 0.2237], ["Ga", 0.0, 0.25, 0.179], ["Ga", 0.25, 0.0, 0.179], ["Ga", 0.0, 0.75, 0.179], ["Ga", 0.25, 0.5, 0.179], ["Ga", 0.5, 0.25, 0.179], ["Ga", 0.75, 0.0, 0.179], ["Ga", 0.5, 0.75, 0.179], ["Ga", 0.75, 0.5, 0.179], ["As", 0.125, 0.125, 0.1342], ["As", 0.375, 0.375, 0.1342], ["As", 0.125, 0.625, 0.1342], ["As", 0.375, 0.875, 0.1342], ["As", 0.625, 0.125, 0.1342], ["As", 0.875, 0.375, 0.1342], ["As", 0.625, 0.625, 0.1342], ["As", 0.875, 0.875, 0.1342], ["Ga", 0.0012, 0.0024, 0.0888], ["Ga", 0.2433, 0.253, 0.0889], ["Ga", 0.9986, 0.5061, 0.0883], ["Ga", 0.2489, 0.7492, 0.0896], ["Ga", 0.5005, 0.0013, 0.0865], ["Ga", 0.7459, 0.252, 0.0895], ["Ga", 0.5049, 0.5008, 0.0887], ["Ga", 0.7408, 0.7566, 0.0887], ["As", 0.1247, 0.3827, 0.0425], ["As", 0.3592, 0.1207, 0.0435], ["As", 0.1185, 0.8668, 0.0439], ["As", 0.3816, 0.6304, 0.0458], ["As", 0.6242, 0.3731, 0.0406], ["As", 0.8809, 0.1393, 0.0465], ["As", 0.6306, 0.8837, 0.0369], ["As", 0.8674, 0.6351, 0.0459], ["Ga", 0.9823, 0.2787, 0.9971], ["Ga", 0.2528, 0.9736, 0.9982], ["Ga", 0.9672, 0.7741, 0.9971], ["Ga", 0.2699, 0.4934, 0.0015], ["Ga", 0.4625, 0.2666, 0.0027], ["Ga", 0.7871, 0.0056, 0.9978], ["Ga", 0.4752, 0.7727, 0.9971], ["Ga", 0.7725, 0.4909, 0.0002], ["O", 0.9806, 0.3996, 0.7306], ["O", 0.2496, 0.2963, 0.7383], ["O", 0.5674, 0.6929, 0.6508], ["O", 0.0204, 0.5035, 0.4983], ["Al", 0.2394, 0.1518, 0.8623], ["Al", 0.8082, 0.4393, 0.8219], ["Sc", 0.0194, 0.0374, 0.9267], ["O", 0.6126, 0.3628, 0.9159], ["Al", 0.7381, 0.0042, 0.9023], ["Sc", 0.4168, 0.9195, 0.5434], ["O", 0.2897, 0.8012, 0.5622], ["Sc", 0.3181, 0.9038, 0.9114], ["O", 0.7461, 0.5639, 0.9483], ["O", 0.8066, 0.4615, 0.8765], ["O", 0.4557, 0.2673, 0.8514], ["Al", 0.3733, 0.2276, 0.5397], ["O", 0.4328, 0.4754, 0.7733], ["O", 0.8905, 0.5199, 0.58], ["Sc", 0.4175, 0.3368, 0.9129], ["O", 0.6493, 0.4478, 0.6254], ["O", 0.0172, 0.1817, 0.9549], ["O", 0.2357, 0.76, 0.6466], ["Sc", 0.696, 0.1498, 0.7848], ["Al", 0.1141, 0.6548, 0.9177], ["O", 0.3364, 0.3439, 0.5756], ["Sc", 0.592, 0.275, 0.7015], ["O", 0.7019, 0.7452, 0.7227], ["Al", 0.8594, 0.0925, 0.5163], ["O", 0.307, 0.687, 0.8051], ["O", 0.7905, 0.6533, 0.6462], ["Al", 0.1118, 0.6097, 0.5209], ["O", 0.8114, 0.0227, 0.7997], ["O", 0.0166, 0.1719, 0.7679], ["O", 0.1011, 0.4996, 0.8997], ["O", 0.4823, 0.6945, 0.9422], ["Sc", 0.3927, 0.2995, 0.7917], ["O", 0.6311, 0.4819, 0.7086], ["O", 0.0098, 0.7404, 0.6244], ["O", 0.6844, 0.6608, 0.481], ["O", 0.9173, 0.5387, 0.8079], ["Sc", 0.4923, 0.0882, 0.6271], ["O", 0.1223, 0.0891, 0.471], ["Sc", 0.5173, 0.7493, 0.7092], ["O", 0.3729, 0.3844, 0.9765], ["Sc", 0.1409, 0.8332, 0.591], ["O", 0.3315, 0.1049, 0.6546], ["O", 0.0413, 0.7425, 0.5335], ["O", 0.4907, 0.2774, 0.5033], ["O", 0.1586, 0.9729, 0.6295], ["O", 0.2012, 0.3048, 0.6611], ["O", 0.7939, 0.745, 0.8175], ["O", 0.5377, 0.0791, 0.8057], ["Al", 0.822, 0.7701, 0.6872], ["O", 0.6296, 0.1357, 0.6639], ["O", 0.7349, 0.0974, 0.9508], ["Al", 0.173, 0.171, 0.7606], ["O", 0.2597, 0.1689, 0.8064], ["O", 0.9585, 0.6841, 0.7035], ["Sc", 0.6304, 0.789, 0.602], ["Al", 0.9353, 0.6828, 0.832], ["O", 0.9645, 0.2037, 0.5237], ["O", 0.1022, 0.0834, 0.8689], ["O", 0.5355, 0.0291, 0.5078], ["O", 0.5135, 0.2117, 0.5817], ["O", 0.8956, 0.404, 0.9742], ["O", 0.8337, 0.8054, 0.5714], ["Sc", 0.1214, 0.1394, 0.6425], ["Al", 0.3299, 0.2311, 0.69], ["O", 0.0405, 0.7212, 0.7938], ["O", 0.907, 0.9547, 0.4906], ["Al", 0.6611, 0.568, 0.6623], ["O", 0.0092, 0.6571, 0.9601], ["O", 0.3569, 0.5008, 0.8943], ["O", 0.3512, 0.9022, 0.7853], ["Al", 0.2203, 0.4317, 0.8738], ["Al", 0.42, 0.79, 0.8155], ["O", 0.4495, 0.8157, 0.8696], ["O", 0.6789, 0.5166, 0.8007], ["O", 0.4945, 0.1977, 0.9502], ["Sc", 0.9068, 0.3722, 0.5255], ["O", 0.1124, 0.2383, 0.5896], ["Sc", 0.1844, 0.8123, 0.7771], ["Al", 0.0914, 0.7074, 0.6719], ["Al", 0.5831, 0.4615, 0.7611], ["Sc", 0.7466, 0.8714, 0.7699], ["O", 0.4362, 0.905, 0.6999], ["O", 0.2452, 0.6484, 0.4952], ["O", 0.523, 0.9363, 0.5989], ["O", 0.866, 0.3709, 0.4631], ["O", 0.3849, 0.6429, 0.7052], ["O", 0.1808, 0.551, 0.566], ["Al", 0.6776, 0.5006, 0.9044], ["O", 0.2403, 0.7406, 0.9012], ["O", 0.1632, 0.5559, 0.6648], ["O", 0.4479, 0.3202, 0.6665], ["Sc", 0.1938, 0.4007, 0.6017], ["Al", 0.7386, 0.4775, 0.5804], ["Sc", 0.2699, 0.9297, 0.6763], ["O", 0.1761, 0.0797, 0.7134], ["O", 0.2494, 0.2858, 0.8914], ["Sc", 0.6266, 0.172, 0.5328], ["Sc", 0.7633, 0.0462, 0.6911], ["O", 0.6668, 0.8724, 0.9097], ["O", 0.2521, 0.4279, 0.8198], ["Al", 0.3455, 0.6334, 0.9226], ["O", 0.1727, 0.55, 0.7501], ["O", 0.1838, 0.9767, 0.9446], ["Sc", 0.3454, 0.6344, 0.5525], ["O", 0.7872, 0.2012, 0.7266], ["Al", 0.6624, 0.6622, 0.8207], ["O", 0.3788, 0.8879, 0.9728], ["Al", 0.3111, 0.6233, 0.6578], ["Sc", 0.136, 0.1355, 0.5361], ["Sc", 0.9992, 0.5836, 0.7545], ["O", 0.1373, 0.8368, 0.7133], ["O", 0.6476, 0.0035, 0.7407], ["O", 0.8824, 0.0147, 0.8829], ["O", 0.3759, 0.546, 0.6149], ["O", 0.3796, 0.8694, 0.4772], ["Sc", 0.9722, 0.0506, 0.8261], ["O", 0.016, 0.964, 0.5642], ["Sc", 0.8743, 0.9785, 0.6069], ["Al", 0.9062, 0.2766, 0.7529], ["O", 0.6805, 0.6181, 0.5692], ["Al", 0.9402, 0.8548, 0.5329], ["O", 0.7786, 0.0673, 0.5633], ["O", 0.2445, 0.2577, 0.5056], ["O", 0.3609, 0.0565, 0.8778], ["O", 0.7382, 0.3572, 0.5457], ["Al", 0.5966, 0.6448, 0.5241], ["O", 0.3156, 0.08, 0.551], ["O", 0.7654, 0.891, 0.6486], ["O", 0.9434, 0.0692, 0.6601], ["Al", 0.2946, 0.5432, 0.7856], ["O", 0.7469, 0.1588, 0.4859], ["O", 0.9079, 0.915, 0.9728], ["O", 0.5598, 0.752, 0.793], ["O", 0.6224, 0.6296, 0.8746], ["Al", 0.4938, 0.1167, 0.8561], ["O", 0.8656, 0.9031, 0.7221], ["O", 0.5112, 0.7534, 0.5487], ["Al", 0.5691, 0.7617, 0.9007], ["Sc", 0.1458, 0.4182, 0.7078], ["O", 0.2372, 0.6012, 0.9601], ["O", 0.4883, 0.5322, 0.5167], ["Sc", 0.026, 0.9793, 0.7262], ["O", 0.588, 0.3056, 0.7659], ["O", 0.6342, 0.1161, 0.882], ["Al", 0.885, 0.6695, 0.5998], ["Sc", 0.465, 0.0131, 0.752], ["O", 0.4352, 0.1753, 0.7295], ["O", 0.8247, 0.2985, 0.8007], ["Sc", 0.4766, 0.39, 0.6105], ["Al", 0.6358, 0.2073, 0.9287], ["O", 0.0765, 0.9548, 0.7864], ["Sc", 0.9243, 0.5254, 0.9236], ["O", 0.9818, 0.6819, 0.8834]]}, "definitions": "The barrier for holes is the channel's valence edge less the insulator's, and that for electrons is the insulator's conduction edge less the channel's. By our own rule, the glass's valence edge passes over one filled level for every 20 anions, which in oxides usually puts it 0.2 to 0.7 eV under the highest, and with nitrogen can put it further. Its conduction edge passes over up to as many empty levels that are spread over fewer than ten atoms.", "run_times": ["r²SCAN and HSE06 on the channel's crystal in our DFT code (8 atoms): 46 s on 16 vCPUs (Intel Xeon).", "melt, quench and vibrations of the glass with PET-MAD, 6 runs (115 atoms): 2,733 to 3,621 s each on 4 vCPUs (AMD EPYC).", "r²SCAN relaxation of the glass in our DFT code, 6 runs (115 atoms): 91 to 997 s each on 16 vCPUs (AMD EPYC, Intel Xeon).", "levels of the glass in our DFT code, once with HSE06 and twice with dielectric-dependent PBE0, 6 runs (115 atoms): 231 to 349 s each on 16 vCPUs (AMD EPYC, Intel Xeon).", "melt and quench of the insulator on the channel with PET-MAD, 10 runs (245 atoms): 588 to 1,411 s each on 16 vCPUs (AMD EPYC, Intel Xeon).", "r²SCAN relaxation of the stack in our DFT code, 10 runs (245 atoms): 208 to 776 s each on 16 vCPUs (AMD EPYC, Intel Xeon)."]}